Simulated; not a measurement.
{"formula": "ZrNbNiP", "space_group": "P2_1/m", "property": "electric field gradients and quadrupole couplings", "method": {"name": "r²SCAN", "program": "our DFT code", "known_error": "In our tests on 74 crystals, 83 quadrupole couplings of various elements lay typically 10% from the measured ones, and within 25% four times in five, though small ones can be far off."}, "notes": ["The gradients are for atoms at rest. Vzz is the tensor's principal value of largest size. A coupling is the size of eQVzz/h, for the isotope's tabulated quadrupole moment Q (Stone, IAEA, INDC(NDS)-0833, 2021).", "The gradient at Ni is less sure than the known error says. In our repeats of gradients over 0.3 × 10²¹ V/m² that passed our other checks, our DFT code's and VASP's sizes differed by over a quarter at 17 of 48 sites of Ni and 12 of 44 of Ir, against 4% of all others."], "caution": "Some of these results are doubtful; see the notes after them.", "values": {"sites": {"Zr": {"Vzz_1e21_V_per_m2": 2.49, "asymmetry": 0.83, "isotope": "91Zr", "quadrupole_coupling_size_MHz": 10.6, "highest_NQR_line_MHz": 2.88}, "Nb": {"Vzz_1e21_V_per_m2": -3.35, "asymmetry": 0.0, "Vzz_axis": "along a", "isotope": "93Nb", "quadrupole_coupling_size_MHz": 25.9, "highest_NQR_line_MHz": 4.31}, "Ni": {"Vzz_1e21_V_per_m2": 0.79, "asymmetry": 0.86, "isotope": "61Ni", "quadrupole_coupling_size_MHz": 3.1, "highest_NQR_line_MHz": 1.73}, "P": {"Vzz_1e21_V_per_m2": -0.53, "asymmetry": 0.48}}}, "structure": {"cell": {"a": 5.147, "b": 3.567, "c": 7.217, "beta": 110.41}, "sites": [["Zr", "2e", 0.2031, 0.25, 0.4197], ["Nb", "2e", 0.2006, 0.25, 0.9269], ["Ni", "2e", 0.6399, 0.25, 0.7987], ["P", "2e", 0.6408, 0.25, 0.277]], "relaxed_in": "r²SCAN", "starting_structure": "a calculated one from the Open Quantum Materials Database"}, "ground_state": {"method": "r²SCAN", "program": "our DFT code", "energy_above_hull_meV_per_atom": 54, "magnetic_order": "none"}, "notes_on_the_results": {"notes": ["By Löwdin's projections, Nb's d orbitals hold 4.37 electrons, and dxy + dx²−y² − (dxz + dyz)/2 − dz² is −0.01, with z along the axis of Vzz. These counts move charge from anions to cations, so they compare only between sites with like neighbours, and to about 0.03 electron. A positive imbalance makes Vzz more positive, but uneven p orbitals, which aren't counted, often outweigh it.", "At Zr, Ni and P, a coarser mesh of k-points may change the gradient by up to a quarter, or by 0.04 × 10²¹ V/m² where it is small.", "Where the asymmetry is near 1, Vzz's sign and axis say little."]}, "run_times": {"this_property": ["Our DFT code, r²SCAN single point with electric field gradients, 2 runs (8 atoms): 19 s (3,240 k-points) and 19 s (1,500 k-points) on 16 vCPUs (AMD EPYC).", "Our DFT code, r²SCAN single point (8 atoms, 672 k-points): 14 s on 16 vCPUs (AMD EPYC).", "Together these used 14 vCPU-minutes."]}}